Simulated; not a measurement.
{"formula": "Y2O2(CN2)", "space_group": "P-3m1", "property": "orbital make-up of the electronic states", "method": {"name": "r²SCAN, with Löwdin's projections of the states", "program": "our DFT code", "known_error": "In our tests on 61 crystals, our DFT code and VASP agreed within 0.05 eV on a centre and 1 point on a share nine times in ten, but another choice of orbitals often changes a share by 10 to 60% of itself, and typically moves a centre by 0.1 eV, or by 0.3 for an early metal's d and 0.7 for a metal's p."}, "notes": ["Our DFT code projects the states on free atoms' orbitals, made orthogonal by Löwdin's method, and our own script averages over energy, so counts and shares are approximate.", "A shell's centre is the mean energy of the middle 80% of its filled states, over all its element's atoms, and its marks are the means around their 10% and 90% points. Its count includes its share of the bonds, so a formally empty shell has one too.", "What a shell has below the lowest energy that is counted, as in the 2s bands of N, O and F, is left out, so its count can be short.", "Energies are from the valence-band top, and states are counted down to −12 eV. A shell may have gaps between its marks, so its centre is a mean and needn't be a level. Weight in a distant band can pull a mark far out, and the centre too.", "The shares of the highest filled and the lowest empty state are means over any states that are degenerate with them. Those within 0.3 eV can differ, since a flatter band nearby can outweigh that state.", "The d shell of Y is wide enough to take in part of the neighbours' states, so its weight in the filled states can be too high.", "The remaining notes are on the crystal's structure and ground state.", "The gap in r²SCAN is typically 20 to 30% too narrow, by our tests."], "caution": "Some of these results are doubtful; see the notes after them.", "structure": {"cell": {"a": 3.708, "c": 8.18}, "sites": [["Y", "2d", "1/3", "2/3", 0.3226], ["C", "1a", 0, 0, 0], ["O", "2d", "1/3", "2/3", 0.6033], ["N", "2c", 0, 0, 0.15]], "relaxed_in": "r²SCAN", "starting_structure": "a calculated one from the Materials Project"}, "values": {"filled_shells": {"Y 4d": {"electrons_per_atom": 1.2, "centre_eV": -2.8, "lower_mark_eV": -5.2, "upper_mark_eV": -1.0}, "C 2p": {"electrons_per_atom": 1.9, "centre_eV": -4.52, "lower_mark_eV": -5.1, "upper_mark_eV": -3.7}, "O 2p": {"electrons_per_atom": 4.9, "centre_eV": -2.06, "lower_mark_eV": -3.1, "upper_mark_eV": -0.9}, "N 2p": {"electrons_per_atom": 4.0, "centre_eV": -2.9, "lower_mark_eV": -5.6, "upper_mark_eV": -0.3}}, "shares_within_0.3_eV_of_the_valence_band_top_percent": {"N 2p": 74, "O 2p": 20, "Y 4d": 3, "the rest": 2}, "shares_within_0.3_eV_of_the_conduction_band_bottom_percent": {"Y 4d": 43, "O 2p": 4, "N 2p": 1, "the rest": 52}, "shares_of_the_highest_filled_state_percent": {"N 2p": 82, "O 2p": 15, "Y 4d": 1, "the rest": 2}, "shares_of_the_lowest_empty_state_percent": {"Y 4d": 29, "O 2p": 5, "the rest": 66}}, "ground_state": {"method": "r²SCAN", "program": "our DFT code", "energy_above_hull_meV_per_atom": 0, "magnetic_order": "none"}, "notes_on_the_results": {"notes": ["The rest of the states lies in shells that aren't named, such as most elements' outer s, or in no orbital, as between the atoms. At the conduction-band bottom it is so large that the named shells are a poor description. Most metals' empty p shells aren't projected on, so their neighbours' counts and shares take in part of that weight."]}, "run_times": {"this_property": ["Our DFT code, r²SCAN single point with density of states (7 atoms, 192 k-points, 2,023-point k-mesh for the density of states): 15 s on 4 vCPUs (Intel Xeon)."]}}